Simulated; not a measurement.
{"formula": "K4SrSi3O9", "space_group": "Ama2", "property": "Pockels effect", "method": {"name": "r²SCAN perturbation theory for χ⁽²⁾, the Raman tensors, the Born charges and the vibrations at Γ, in a clamped cell at 0 K and at low optical frequency", "program": "The DFT code, with our own scripts for combining those by Veithen, Gonze and Ghosez's formula", "known_error": "In our tests of χ⁽²⁾, from which the electrons' part follows, on 17 crystals with gaps over 1.5 eV in r²SCAN, a main entry was typically 15% from the one measured with infrared light and at worst 3 times it, in NaNO₂, and small entries were far rougher."}, "notes": ["The electrons' response keeps r²SCAN's own gap, which is about 4.9 eV on its k-mesh, though a mesh can miss the band edges. The electrons' part of r doesn't rest on the vibrations, and is given for its own best directions.", "The remaining notes are on the crystal's structure and ground state.", "The gap in r²SCAN is typically 20 to 30% too narrow, by our tests."], "values": {"largest_r_pm_per_V": null, "largest_n3r_pm_per_V": null, "largest_n3r_over_the_permittivity_along_the_field_pm_per_V": null, "largest_electrons_part_pm_per_V": 0.15, "refractive_indices_for_light_polarised": {"along a": 1.592, "along b": 1.589, "along c": 1.59}}, "structure": {"cell": {"a": 10.999, "b": 7.945, "c": 11.919}, "sites": [["K", "4a", 0, 0, 0], ["K", "4a", 0, 0, 0.4441], ["K", "4b", 0.25, 0.0539, 0.6566], ["K", "4b", 0.25, 0.2234, 0.9491], ["Sr", "4b", 0.25, 0.4901, 0.7099], ["Si", "4b", 0.25, 0.2758, 0.4089], ["Si", "8c", 0.0311, 0.3057, 0.2305], ["O", "4a", 0, 0, 0.6847], ["O", "4b", 0.25, 0.074, 0.4192], ["O", "4b", 0.25, 0.378, 0.524], ["O", "8c", 0.0903, 0.2802, 0.778], ["O", "8c", 0.1027, 0.2134, 0.1314], ["O", "8c", 0.1289, 0.3385, 0.3362]], "relaxed_in": "r²SCAN", "starting_structure": "a calculated one from the Materials Project"}, "ground_state": {"method": "r²SCAN", "program": "dft", "energy_above_hull_meV_per_atom": 0, "magnetic_order": "none"}, "notes_on_the_results": {"notes": ["No r is given. A vibration at Γ is imaginary, at 28i cm⁻¹, so in r²SCAN the crystal would distort, unless zero-point motion or heat holds it. The ions' response is given only at a minimum. That vibration's kinetic energy is 45% O, 32% K and 20% Sr. Moving the atoms along the vibration at 28i cm⁻¹ would lower the space group to C2."]}, "run_times": {"this_property": ["r²SCAN DFPT Raman tensors and χ⁽²⁾ with their ground state (34 atoms, 18 k-points, further k-points of its own for the field's response): 4.3 min on 16 vCPUs (Intel Xeon).", "r²SCAN DFPT Γ-point phonons, permittivity and Born charges with their ground state (34 atoms, 24 k-points, further k-points of its own for the field's response): 2.9 min on 16 vCPUs (Intel Xeon).", "Together these used 1.9 vCPU-hours."]}}